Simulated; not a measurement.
{"formula": "Ba2YFeO6", "space_group": "Fm-3m", "property": "magnetic ordering temperature, exchange couplings and magnons", "method": {"name": "r²SCAN+U (U = 2.5 eV on Fe) fit to collinear orders' energies, with a classical Monte Carlo", "program": "The DFT code and UppASD 6.0.2", "known_error": "On oxides and fluorides with a U it was mostly too low, and came within a quarter of the measured ordering temperature for 7 of 9 in our first test but only 1 of 11 in a second, where it gave 0.1 to 2 times the measured one, and it was far too high for a ferromagnetic iodide."}, "notes": ["These values belong to the calculated collinear order, which may well not be the real one, and another order would have others.", "The couplings are from the energies of collinear orders, with the relaxed crystal held. 10 runs were made, in cells of up to 40 atoms. The k-meshes have 32 to 64 points.", "The model leaves out anisotropy, which can hold a collinear order against a small gain.", "The Curie–Weiss temperature is much rougher than an ordering temperature, and can have the wrong sign where couplings compete.", "A coupling's neighbours are the number of such pairs that an atom of its first site has, on average.", "With the same couplings, quantum spins S would have mean-field and Curie–Weiss temperatures (S + 1)/S times as large as these classical ones.", "With a U the couplings and magnons may still be too strong. Classical spins order too low, which can hide that in the temperature.", "The remaining notes are on the crystal's structure and ground state.", "In our tests on oxides, the gap in r²SCAN with a U missed measured ones by 0.5 eV on average, and was about as often too wide as too narrow.", "r²SCAN+U can choose the wrong magnetic order, or give one to a crystal that really has none."], "caution": "Some of these results are doubtful; see the notes after them.", "structure": {"cell": {"a": 8.201}, "sites": [["Ba", "8c", 0.25, 0.25, 0.25], ["Y", "4a", 0, 0, 0], ["Fe", "4b", 0.5, 0.5, 0.5], ["O", "24e", 0.2708, 0, 0]], "relaxed_in": "r²SCAN+U (U = 2.5 eV on Fe)", "starting_structure": "a calculated one from the Alexandria database"}, "values": {"neel_temperature_K": null, "mean_field_temperature_K": null, "curie_weiss_temperature_K": -60, "model_keeps_the_order": false, "magnon_bandwidth_meV": null, "mean_spins_with_what_they_induce_μB": {"Fe": 3.0}, "chief_couplings": [{"pair": "Fe–Fe", "distance_Å": 5.8, "neighbours": 12, "spins": "67% opposed", "J_meV": -1.17}, {"pair": "Fe–Fe", "distance_Å": 8.2, "neighbours": 6, "spins": "parallel", "J_meV": -0.26}]}, "ground_state": {"method": "r²SCAN+U", "program": "dft", "energy_above_hull_meV_per_atom": 13, "magnetic_order": "antiferromagnetic"}, "notes_on_the_results": {"notes": ["They are fitted to E = −Σ J e·e over pairs of unit vectors, so a positive J favours parallel spins. There are 2 couplings, out to 8.2 Å, which take in those of longer bonds. The fit misses the energies by 0.11 meV per spin, where those energies span 10.0 meV per spin. So large a misfit could hide weak couplings that matter, so the results are rough. One of the orders lies 0.55 meV per spin below the calculated order.", "All of one atom's couplings add up to: Fe +3.14 meV. In such a sum each counts as positive where it favours this order. In the model, parallel spins lie 9.3 meV per spin above this order, with the structure held.", "Cooled in UppASD, the model ends in another collinear order, 0.51 meV per spin below this order. That gain is 24.5% of the cooled state's energy. In that state the Fe–Fe pairs at 5.80 Å that are opposed in this order have a mean cosine of −0.50, and the Fe–Fe pairs at 5.80 Å that are parallel in this order have a mean cosine of 0.00.", "In a classical Monte Carlo (UppASD) the cooled state orders at 5.9 K, against 16 K in mean field. Since that state isn't the collinear order that was calculated, neither of its temperatures is given as a value.", "The remaining notes are on the crystal's structure and ground state.", "In rougher runs, whose k-points may differ, another magnetic order has nearly the lowest one's energy, and a gap in r²SCAN+U that is about 0.5 eV wider."]}, "run_times": {"this_property": ["r²SCAN+U single point, 4 runs (20 atoms, 64 k-points, spin-polarised): 19 to 22 s each on 4 vCPUs (AMD EPYC), summing to 83 s.", "r²SCAN+U single point, 6 runs (40 atoms, spin-polarised): from 15 s (32 k-points) to 25 s (36 k-points) on 16 vCPUs (AMD EPYC), summing to 1.9 min.", "UppASD, classical Heisenberg Monte Carlo temperature scan with the model's ground state (2 spins and 18 couplings per cell, supercells of some thousands of spins): 42 s on 16 vCPUs (AMD EPYC).", "Together these used 47 vCPU-minutes."]}}